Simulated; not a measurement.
{"formula": "Sr3SbN", "space_group": "Pm-3m", "property": "band gap under pressure", "method": {"name": "r²SCAN+rVV10, from cells of slightly less and more volume with the shape and atoms relaxed, at 0 K", "program": "dft", "known_error": "In our tests of r²SCAN on nine mostly stiff crystals without moments, the gap's dE/d ln V was on average 1.0 eV from the measured one and its dE/dP 7 meV per GPa, though a soft crystal's error per GPa can be many times that."}, "notes": ["The slopes leave out spin–orbit coupling, which can change them.", "The remaining notes are on the crystal's structure and ground state.", "Without spin–orbit coupling, a narrow gap in r²SCAN+rVV10 of a compound of Sb, Te, Hg or Tl can be too wide as well as too narrow."], "caution": "The crystal's structure or ground state is in some doubt; see the notes after the results.", "values": {"gap_slope_with_pressure_meV_per_GPa": -40.3, "gap_slope_with_log_volume_eV": 2.09, "least_direct_gap_slope_with_log_volume_eV": 2.09, "hydrostatic_bulk_modulus_GPa": 51.9}, "structure": {"cell": {"a": 5.163}, "sites": [["Sr", "3c", 0, 0.5, 0.5], ["Sb", "1a", 0, 0, 0], ["N", "1b", 0.5, 0.5, 0.5]], "relaxed_in": "r²SCAN+rVV10", "starting_structure": "a calculated one from the Materials Project"}, "ground_state": {"method": "r²SCAN+rVV10", "program": "dft", "energy_above_hull_meV_per_atom": 0, "band_gap_eV": 0.51, "band_gap_with_spin_orbit_eV": 0.47, "magnetic_order": "none"}, "notes_on_the_results": {"notes": ["With 2% less and more volume (steps of 0.02 in ln V), and the shape and atoms relaxed, the pressure changes by +1.08 and −0.99 GPa, which is a bulk modulus of 51.9 GPa.", "The r²SCAN+rVV10 gap changes by −43 meV when squeezed and by +41 meV when stretched, so dE/d ln V is 2.09 eV and dE/dP is −40.3 meV per GPa.", "The gap stays direct, so the least direct gap has nearly the same slope.", "The remaining notes are on the crystal's structure and ground state.", "Learned potentials relaxed some other structures of this formula and put them higher, and DFT didn't calculate them, so one may still be lower."]}, "run_times": {"this_property": ["r²SCAN+rVV10 relaxation in a fixed cell, 3 runs (5 atoms, 7×7×7 k-mesh, 1 step): 6 s each on 4 vCPUs (AMD EPYC), summing to 18 s.", "r²SCAN+rVV10 single point with band energies, 3 runs (5 atoms, 256 k-points, bands at 14 k-points): 4 s each on 4 vCPUs (AMD EPYC), summing to 12 s.", "Together these used 2.0 vCPU-minutes."]}}